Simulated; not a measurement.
{"formula": "GaP", "space_group": "F-43m", "property": "the elastic constants, and the bulk, shear and Young's moduli", "method": {"name": "small strains, starting from the crystal as relaxed in r²SCAN+D3", "program": "our DFT code", "run_in": "r²SCAN+D3", "as_run": ["Our DFT code strained the relaxed crystal, in r²SCAN+D3."], "in_general": "The cell is strained slightly along each independent direction, its atoms are relaxed, and the elastic constants are read from the stresses, in the ground state's own method and magnetic order. The moduli are Hill's means for a dense polycrystal at 0 K. They say how a perfect crystal gives at first, and nothing of when it yields or breaks. Our DFT code, VASP or ABINIT gives the forces and stresses, and our own scripts fit the constants to them. Outside our DFT code they also relax the atoms, and they correct VASP's stress for its cutoff."}, "notes": ["Our DFT code strained the relaxed crystal, in r²SCAN+D3."], "values": {"bulk_modulus_in_GPa": 90, "shear_modulus_in_GPa": 59, "Young's_modulus_in_GPa": 145}, "structure": {"cell": {"a": 5.428}, "sites": [["Ga", "4a", 0, 0, 0], ["P", "4c", 0.25, 0.25, 0.25]], "relaxed_in": "r²SCAN+D3", "starting_structure": "a measured one from the Crystallography Open Database"}, "notes_on_the_results": {"notes": ["Elastic constants in GPa (atoms relaxed under strains of about 1%): C₁₁ = 145, C₁₂ = 63.1, C₄₄ = 74.5.", "A polycrystal, by Hill's mean: bulk modulus 90.5 GPa, shear modulus 58.6 GPa, Young's modulus 145 GPa, Poisson's ratio 0.23."]}, "run_times": {"this_calculation": ["Our DFT code, r²SCAN+D3 relaxation in a fixed cell for the elastic constants, 2 runs (2 atoms, 432 k-points, 3 steps): 7 s each on 4 vCPUs (Intel Xeon)."]}}